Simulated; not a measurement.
{"fragment": "WOF4", "formula": "WOF4", "face": "W(110)", "about": "Part of a network of reactions for the thermal atomic layer deposition of W on itself. The slab was cut from the crystal at rev-vdW-DF2's lattice (a = 3.172 Å), and is 6.7 Å thick, with its lowest 50% of atoms held. In rev-vdW-DF2's tests of this slab with Cl, CO and an adatom, a finer k-mesh than the energies' moved an energy of adsorption by up to 0.04 eV (2.1%), a wider cell (where the site was the same) by 0.010 eV (0.5%), and more held layers by 0.02 eV (0.8%), where the percentages are of those energies' mean size.", "method": "Plane-wave PAW DFT. rev-vdW-DF2 made the structures and vibrations, from starts that learned potentials proposed, and r²SCAN+rVV10, optB88-vdW and RPBE are single points on those structures. optB88-vdW is close kin to rev-vdW-DF2, so their agreement shows little, and RPBE has no dispersion, so it binds large fragments too weakly. A star marks what is adsorbed. Each fragment is alone in its cell on a clean face, where a film that grows is crowded and rough. Energies are electronic, with no zero-point energy unless they say so. The slab is W64, with its lowest 32 atoms held, in a cell of 1.14 nm² by 25 Å, with a dipole correction. Its k-mesh is 3×3 for structures and 3×3 for energies, which are extrapolated from a Gaussian smearing of 0.2 eV. Each energy had a search for lower electronic states. rev-vdW-DF2's also tested for a magnet, and the other methods have spin only where it found one. Free molecules and solids were relaxed in rev-vdW-DF2 too, in cells and meshes of their own, and each method has one cutoff for them and the slab. Atoms count as bonded within 1.22 times the sum of their covalent radii plus 0.1 Å, and hollows of different stacking aren't told apart. Wavenumbers are with the slab held still, so by the reduced mass the stretch of a bond to one of its atoms is too low, by up to about half where that atom is much the lighter.", "search": "The learned potential PET-MAD relaxed 112 starts, which were made by bringing the free molecule down onto the face, and as that could put its centre on the slab, 72 more that were docked. It then tried 96 changes to the lowest. Another learned potential relaxed 144 more starts. DFT relaxed 5 of the proposed structures.", "known_errors": ["Against 9 binding energies of H, O and small molecules on Ru, Rh and Ir, derived from measurements, the mean absolute error was 0.33 eV (29% of the mean size) in rev-vdW-DF2, 0.49 (43%) in r²SCAN+rVV10, 0.33 (29%) in optB88-vdW and 0.29 (25%) in RPBE. In rev-vdW-DF2, all of them were too strong. RPBE's error is mostly that of NH₃ and two alkanes, which it binds too weakly or not at all. In rev-vdW-DF2, 7 differences between them of over 0.2 eV (0.61 on average) were 25% off, and 100% had the right sign. So rev-vdW-DF2 missed our pass mark (0.2 eV and 25%, with differences under 50% off and 85% right in sign). Trends between faces are barely tested. No measured case had a halogen, a precursor or a large ligand, or was on Mo or a compound.", "In all 26 whole reactions that were checked against tabulated enthalpies (of metal halides, carbonyls and RuO₄), all four methods put the way from the gaseous precursor to the film too far uphill, by a mean 1.6 to 1.9 eV a molecule (47% to 57% of the mean size). Their spread doesn't show this error, and how it's shared among the steps is unknown.", "A random 75 early fragments were searched again, about three times as hard and from another seed. In rev-vdW-DF2 that found a state over 0.1 eV lower (3% of a mean formation energy) in 6 of them, by at most 0.8 eV. The larger ones among them had had about 50 to 65 starts on PET-MAD, where later ones have 112."], "first_starts_that_became_something_else_on_PET-MAD": {"WOF3* + F*": 3}, "adsorption_energy_eV": {"reaction": "WOF4(g) → WOF4*", "rev-vdW-DF2": -2.87, "r²SCAN+rVV10": -3.4, "optB88-vdW": -2.9, "RPBE": -1.44, "range": "1.96 eV, 74% of their mean size (0.53 eV without RPBE)", "signs": "agree"}, "formation_energy_eV": {"reaction": "W(solid) + 4 HF(g) + H2O(g) → WOF4* + 3 H2(g)", "rev-vdW-DF2": -4.95, "r²SCAN+rVV10": -5.48, "optB88-vdW": -5.41, "RPBE": -3.52, "range": "1.96 eV, 40% of their mean size (0.53 eV without RPBE)", "signs": "agree"}, "desorption": {"about": "Whole, by detailed balance with an ideal gas, assuming that every collision sticks with no barrier, on 15 sites a nm². It may react sooner. The adsorbate's atoms vibrate harmonically on a rigid slab, with imaginary modes and those under 50 cm⁻¹ raised to that, which understates the entropy of what is loosely bound.", "°C": [200, 300, 400], "rev-vdW-DF2_zero_point_change_on_adsorbing_eV": -0.01, "free_energy_of_adsorption_at_10_Pa_eV": {"rev-vdW-DF2": [-1.52, -1.24, -0.97], "r²SCAN+rVV10": [-2.05, -1.77, -1.5], "optB88-vdW": [-1.55, -1.28, -1.01], "RPBE": [-0.09, 0.18, 0.45]}, "log10_rate_constant_per_s": {"rev-vdW-DF2": [-12.5, -7.3, -3.7], "r²SCAN+rVV10": [-18.1, -12.0, -7.7], "optB88-vdW": [-12.8, -7.6, -3.9], "RPBE": [2.7, 5.2, 7.0], "range": [20.8, 17.2, 14.7], "range_without_RPBE": [5.6, 4.7, 4.0]}}, "in_rev-vdW-DF2": {"bonded": "W to 4 W; F to 1 W (×3); O to 1 W", "bonds_to_the_slab_Å": {"W1–W(s)": [2.72, 2.72, 2.88, 3.09], "F2–W(s)": [2.21], "F3–W(s)": [2.07], "F5–W(s)": [2.21], "O6–W(s)": [2.04]}, "own_bonds_Å": {"W1–F2": 2.0, "W1–F3": 2.19, "W1–F4": 1.92, "W1–F5": 2.0, "W1–O6": 1.82}, "bader_charge_e": -1.52, "bader_charges_e": {"W1": 2.11, "F2": -0.67, "F3": -0.7, "F4": -0.61, "F5": -0.67, "O6": -0.97}, "work_function_eV": {"clean": 5.02, "with_it": 5.83}, "d_band_centre_of_the_bonded_atoms_when_clean_eV": 0.0, "largest_move_of_a_slab_atom_Å": 0.17, "wavenumbers_cm-1": "70 81 122 134 135 152 154 158 231 274 287 311 424 451 494 496 596 696", "poses_and_their_eV_above_it_on_the_structures_mesh": [["W to 4 W; F to 1 W (×3); O to 1 W", 0.0], ["W to 4 W; F to 1 W (×3); O to 3 W", 0.1], ["W to 4 W; F to 1 W (×2); O to 3 W", 0.11]], "structure_Å": "W1 0.00 0.00 2.15; F2 0.97 1.74 2.23; F3 -1.79 1.26 2.20; F4 -0.25 0.18 4.04; F5 -1.32 -1.50 2.23; O6 1.49 -1.05 2.19; W(s) 1.71 -1.21 0.17; W(s) 0.86 1.47 0.03; W(s) -1.10 -1.30 0.03; W(s) -1.91 1.35 0.14"}, "run_times": ["a search for a fragment's poses with the learned potential PET-MAD (70 atoms): 637 s on 16 vCPUs (AMD EPYC).", "relaxations with a learned potential, and not DFT (70 atoms): 10 s on one shared H100.", "rev-vdW-DF2 relaxation of a slab, 6 runs (64 to 70 atoms): 78 to 701 s each on 16 vCPUs (AMD EPYC, Intel Xeon).", "rev-vdW-DF2 single point on a slab, with a search for lower electronic states, 3 runs (64 to 70 atoms): 122 to 463 s each on 16 vCPUs (AMD EPYC, Intel Xeon).", "r²SCAN+rVV10 single point on a slab, with a search for lower electronic states, 2 runs (64 to 70 atoms): 151 to 560 s each on 16 vCPUs (AMD EPYC, Intel Xeon).", "optB88-vdW single point on a slab, with a search for lower electronic states, 2 runs (64 to 70 atoms): 45 to 48 s each on 16 vCPUs (AMD EPYC).", "RPBE single point on a slab, with a search for lower electronic states, 2 runs (64 to 70 atoms): 29 to 45 s each on 16 vCPUs (AMD EPYC).", "rev-vdW-DF2 force constants of an adsorbate by finite differences in the DFT code (70 atoms): 985 s on 16 vCPUs (AMD EPYC)."]}